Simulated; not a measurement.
{"formula": "C2H4N5NaO6", "space_group": "C2/c", "property": "refractive index and optical absorption", "method": {"name": "r²SCAN+rVV10 by independent particles, moved to HSE06's gap, without excitons, local fields, phonons or spin–orbit coupling", "program": "dft", "known_error": "In our tests on 54 crystals with direct gaps over 1.2 eV, it missed the refractive index measured below the gap by 3% on average, while Abbe numbers were about a quarter too high, and absorption near the edge was often only half the measured."}, "notes": ["Local fields would lower the index and the absorption most for light polarised perpendicular to its chains.", "Coordinates of k are in the reciprocal axes of the conventional cell.", "The remaining notes are on the crystal's structure and ground state.", "The gap in r²SCAN+rVV10 is typically 20 to 30% too narrow, by our tests."], "values": {"refractive_index_at_long_wavelengths": 1.7, "electronic_permittivity": 2.89, "refractive_index_at_589_nm": 1.75, "refractive_index_at_589_nm_by_polarisation": {"nearly perpendicular to the ab plane": 1.42, "along b": 1.88, "at 5° from a": 1.91}, "birefringence_at_long_wavelengths": 0.42, "birefringence_at_589_nm": 0.49, "abbe_number": 17, "onset_of_direct_absorption_at_1_per_μm_eV": 4.27, "onset_above_band_gap_eV": 0.0, "onset_of_direct_absorption_at_10_per_μm_eV": 4.3, "direct_absorption_at_589_nm_per_μm": 0, "efficiency_of_an_ideal_solar_cell_0.5_μm_thick_by_direct_absorption_percent": 0.0}, "structure": {"cell": {"a": 15.285, "b": 8.682, "c": 6.491, "beta": 116.61}, "sites": [["Na", "4e", 0, 0.0687, 0.25], ["C", "8f", 0.0689, 0.4404, 0.2663], ["O", "8f", 0.0928, 0.1075, 0.6634], ["O", "8f", 0.1719, 0.2495, 0.2708], ["O", "8f", 0.2206, 0.4877, 0.2959], ["N", "4e", 0, 0.3417, 0.25], ["N", "8f", 0.0458, 0.4103, 0.7609], ["N", "8f", 0.1606, 0.388, 0.2799], ["H", "8f", 0.0907, 0.2139, 0.7106], ["H", "8f", 0.1607, 0.0865, 0.7012]], "relaxed_in": "r²SCAN+rVV10", "starting_structure": "a calculated one from the Materials Cloud three-dimensional crystals database, as copied in the data set Massive Atomic Diversity"}, "ground_state": {"method": "r²SCAN+rVV10", "program": "dft", "energy_above_hull_meV_per_atom": 491, "magnetic_order": "none"}, "notes_on_the_results": {"notes": ["Every transition is moved up by 0.99 eV, which makes the least direct gap 4.27 eV, as in HSE06. That is also its band gap.", "The transition across r²SCAN+rVV10's least direct gap, at a point near k = (0.59, 0, 0.3), is weak: its Kane energy 2|p|²/m is 0.36 eV, as a mean over polarisations. The first transition at that point whose mean Kane energy is 1 eV or more lies 0.51 eV higher. But absorption is strong just above that gap, so the transition across the least direct gap doesn't describe the edge.", "The polarisations' onsets lie close together: their spread, from where one reaches 1 per μm to where all do, is 0.07 eV.", "Up to 11 eV, the mean ε₂, smoothed by 0.1 eV, has 5 peaks, of which the lowest in energy and the most prominent are 5.2 at 4.5 eV, 2.7 at 5.7 eV, 1.3 at 8.3 eV and 1.8 at 9.6 eV.", "The onsets share the error of HSE06's gap. In our tests on crystals other than halides to which it gave 4 to 6 eV, HSE06 missed 14 measured band gaps by 0.4 eV on average, nearly always too narrow, and 28 edges of absorption by as much, either way."]}, "run_times": {"this_property": ["HSE06 single point with band energies (36 atoms, 16 k-points, bands at 5 k-points): 21 s on 16 vCPUs (AMD EPYC).", "r²SCAN+rVV10 single point with independent-particle optics (36 atoms, 50 k-points, 173 bands, k·p interpolation between the k-points): 28 s on 16 vCPUs (Intel Xeon).", "r²SCAN+rVV10 single point with independent-particle optics (36 atoms, 50 k-points, 1 k-point for the optics, 52 empty bands): 20 s on 16 vCPUs (AMD EPYC).", "Together these used 18 vCPU-minutes."]}}